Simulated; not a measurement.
{"formula": "C10H12N6O2", "space_group": "P2_1/c", "property": "orbital make-up of the electronic states", "method": {"name": "r²SCAN+rVV10, with Löwdin's projections of the states", "program": "our DFT code", "known_error": "In our tests on 61 crystals, our DFT code and VASP agreed within 0.05 eV on a centre and 1 point on a share nine times in ten, but another choice of orbitals often changes a share by 10 to 60% of itself, and typically moves a centre by 0.1 eV, or by 0.3 for an early metal's d and 0.7 for a metal's p."}, "notes": ["Our DFT code projects the states on free atoms' orbitals, made orthogonal by Löwdin's method, and our own script averages over energy, so counts and shares are approximate.", "A shell's centre is the mean energy of the middle 80% of its filled states, over all its element's atoms, and its marks are the means around their 10% and 90% points. Its count includes its share of the bonds, so a formally empty shell has one too.", "Energies are from the valence-band top, and states are counted down to −12 eV. A shell may have gaps between its marks, so its centre is a mean and needn't be a level. Weight in a distant band can pull a mark far out, and the centre too.", "The shares of the highest filled and the lowest empty state are means over any states that are degenerate with them. Those within 0.3 eV can differ, since a flatter band nearby can outweigh that state.", "The rest of the states lies in shells that aren't named, such as most elements' outer s, or in no orbital, as between the atoms.", "The remaining notes are on the crystal's structure and ground state.", "In a crystal of molecules, the gap in r²SCAN+rVV10 was typically 35 to 45% narrower than by G₀W₀ in our tests."], "caution": "Some of these results are doubtful; see the notes after them.", "values": {"filled_shells": {"C 2p": {"electrons_per_atom": 2.7, "centre_eV": -5.18, "lower_mark_eV": -10.1, "upper_mark_eV": -0.9}, "H 1s": {"electrons_per_atom": 0.6, "centre_eV": -6.55, "lower_mark_eV": -9.9, "upper_mark_eV": -3.7}, "O 2p": {"electrons_per_atom": 5.0, "centre_eV": -3.48, "lower_mark_eV": -7.4, "upper_mark_eV": -1.2}, "N 2p": {"electrons_per_atom": 3.4, "centre_eV": -4.62, "lower_mark_eV": -10.6, "upper_mark_eV": -1.1}}, "shares_within_0.3_eV_of_the_valence_band_top_percent": {"C 2p": 73, "N 2p": 24, "O 2p": 1, "the rest": 2}, "shares_within_0.3_eV_of_the_conduction_band_bottom_percent": {"C 2p": 83, "N 2p": 11, "H 1s": 1, "the rest": 5}, "shares_of_the_highest_filled_state_percent": {"C 2p": 76, "N 2p": 22, "O 2p": 1, "the rest": 2}, "shares_of_the_lowest_empty_state_percent": {"C 2p": 81, "N 2p": 13, "H 1s": 1, "the rest": 5}}, "structure": {"cell": {"a": 3.45, "b": 15.65, "c": 10.023, "beta": 100.73}, "sites": [["C", "4e", 0.0575, 0.1532, 0.2216], ["C", "4e", 0.3056, 0.2306, 0.3955], ["C", "4e", 0.3903, 0.0733, 0.4273], ["C", "4e", 0.3839, 0.0718, 0.5656], ["C", "4e", 0.5067, 0.0023, 0.3616], ["H", "4e", -0.1427, 0.0484, 0.9342], ["H", "4e", 0.0241, 0.5977, 0.3416], ["H", "4e", 0.0917, 0.111, 0.8586], ["H", "4e", 0.2849, 0.1268, 0.6157], ["H", "4e", 0.5227, 0.0047, 0.2549], ["H", "4e", 0.4657, 0.2486, 0.4949], ["O", "4e", 0.1134, 0.057, 0.9104], ["N", "4e", 0.0261, 0.7328, 0.3114], ["N", "4e", 0.134, 0.2181, 0.7994], ["N", "4e", 0.2654, 0.1481, 0.3516]], "relaxed_in": "r²SCAN+rVV10", "starting_structure": "a measured one from the Crystallography Open Database"}, "ground_state": {"method": "r²SCAN+rVV10", "program": "our DFT code", "energy_above_hull_meV_per_atom": 233, "magnetic_order": "none"}, "notes_on_the_results": {"notes": ["What a shell has below the lowest energy that is counted, as in the 2s bands of N, O and F, is left out, so its count can be short. That limit may run through a band here, so the marks and centres of C 2p and N 2p may depend on it.", "The remaining notes are on the crystal's structure and ground state.", "The crystal's relaxation moved far from the starting structure.", "Its cell's a ends 7% shorter than in the measured structure from which it began. The calculation leaves out thermal and zero-point expansion."]}, "run_times": {"this_property": ["Our DFT code, r²SCAN+rVV10 single point with density of states (60 atoms, 72 k-points, 384-point k-mesh for the density of states): 81 s on 16 vCPUs (AMD EPYC)."]}}